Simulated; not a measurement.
{"film": "amorphous Al₂O₃", "guest": "Pb", "charge": "+2", "method": "Plane-wave PAW DFT in our DFT code, at Γ, in fixed periodic cells with one added atom of the guest. Many starts were proposed by a learned potential, and r²SCAN found every structure here, with a cutoff of 330 eV, coarse grids and a held total spin. Energies are single points at those structures, with a free spin and the program's search for lower electronic states, in r²SCAN, r²SCAN+rVV10 and PBEsol at 570 eV, and in HSE06 and DD-PBE0 at 510 eV. (The cutoffs are smooth, and the program's warnings quote their upper ends, 10% higher.) Another method may prefer another site, spin or path than r²SCAN's. DD-PBE0 is PBE0 with 1/ε∞ of exact exchange, here 0.36. A full shell with a wide gap was tested for a magnetic state only in r²SCAN. There is no spin–orbit coupling, and no thermal or zero-point term. A cell's highest filled and lowest empty Kohn–Sham levels are given where they lie at the guest, shifted for its images, which can put them outside the gap.", "cells": "The film is modelled by 6 periodic cells, with no surface, which were chosen from 8 for a low energy and a wide gap. First the learned potential PET-MAD-S 1.6 quenched them from the melt at a median rate of about 60 K/ps, with springs to keep hot anions from pairing. r²SCAN, in an earlier build of our DFT code, then aged each by keeping whichever of over 100 local disturbances lowered it, and r²SCAN+rVV10 relaxed it to zero stress. This record uses 4 of them.", "check_against_measurements": "This film and charge haven't been checked. In the method's main check, which it missed, singly charged ions' barriers in SiO₂ and As₂Se₃ were about a quarter too low. Six looser comparisons were from 56% too low to 31% too high, and four disputed or doubtful measurements were missed by factors of 2 to 9.", "known_errors": "Cells' barriers scatter by a median 21% of their mean. A missed chain leaves a barrier too high, and a missed site too low. Searched twice as hard from another seed, 11 barriers under 2.8 eV moved by a mean of 7% (37% at worst). Higher ones are usually too high: 11 moved by a mean of 12% (39% at worst), mostly downwards. The RPA, at r²SCAN's structures, differed from 113 full shells' barriers by a mean of 4%, and VASP's r²SCAN from 14 barriers by 1%. In cells four times as large, 9 barriers at charge +1 moved by a mean of 1.4%, and 3 other saddles weren't found again. Real films have rarer and deeper traps, and other defects, than a few small cells do.", "film_alone": {"atoms_in_a_cell": {"Al": 44, "O": 66}, "density_g_per_cm3": 3.18, "r²SCAN_permittivity_at_Γ_as_a_median_of_three_cells": {"static": 7.99, "optical": 2.79}, "gap_at_Γ_eV": {"r²SCAN": 4.46, "r²SCAN+rVV10": 4.38, "PBEsol": 3.7, "HSE06": 5.53, "DD-PBE0": 7.41}}, "definitions": "A cell's barrier is the highest top on the lowest chain of hops found that takes the guest from its lowest site to a site at least 10 Å away, and counts from the lowest site. The search, in r²SCAN, pulled the guest from the low sites in many directions, ran elastic bands between some of them, converged the saddles that mattered, and relaxed to both sides of each. The other methods were run only at the first site and r²SCAN's one or two highest tops, so they can miss their own highest. It's that atom's own barrier, with no field and no other defect. The charge is the whole cell's, and the barrier has no correction for its images. The film's strain energy is that of its atoms as they stand, with the guest taken away, over the untouched film. Its lasting change compares the last site with the first, each emptied and relaxed. Two of the film's atoms count as bonded up to 0.33 Å over their covalent radii's sum, unless both are Si, Ge, B or P and they share two or more N, O or C neighbours. A bond is listed as broken or made only if their distance also changes by over 0.5 Å, and a metal's contacts with metals, Si or Ge aren't listed.", "this_charge's_mean_energy_over_the_stablest_at_mid-gap_eV": {"r²SCAN": 0.0, "HSE06": 0.0}, "methods_spread_percent_of_r²SCAN's": 11, "methods_agree_on_the_cells'_order": true, "rates": {"about": "log₁₀ of the rate a second of such a move, from each method's mean barrier, with an assumed prefactor of 10¹³ a second, no field, and the film and the charge unchanged. An error of 0.2 eV is 1.5 powers of ten at 400 °C.", "100 °C": {"r²SCAN": -46.3, "r²SCAN+rVV10": -46.2, "PBEsol": -40.2, "HSE06": -45.3, "DD-PBE0": -47.0, "r²SCAN's_slowest_and_fastest_cells": [-53.0, -38.1]}, "400 °C": {"r²SCAN": -19.9, "r²SCAN+rVV10": -19.8, "PBEsol": -16.5, "HSE06": -19.3, "DD-PBE0": -20.2, "r²SCAN's_slowest_and_fastest_cells": [-23.6, -15.3]}}, "by_cell": {"cell 1": {"search": "6 paths that a learned potential proposed, 565 pulls and 24 bands met 160 sites and 52 converged saddles, in 21,257 force calls, of which the last 5,080 gained little or nothing. It had gone on from a lower site that was found after it first ended.", "r²SCAN": {"lowest_site": {"film's_bonds_changed": {"broken": {"Al–O": 8}, "made": {"Al–O": 6}}, "neighbours_Å": "O 2.25, O 2.34, O 2.48, O 2.71", "guest's_Bader_charge_e": 1.37, "cell's_moment_μB": 0, "highest_filled_level": {"over_the_film's_valence_edge_eV": -0.33, "share_on_the_guest": 0.04}, "film's_strain_energy_eV": 2.89}, "highest_top": {"distance_from_the_lowest_site_Å": 3.4, "film's_bonds_changed_since_then": {"broken": {"Al–O": 5}, "made": {"Al–O": 7}}, "neighbours_Å": "O 2.15, O 2.31, O 2.40, O 2.48, O 2.49, Al 2.70", "guest's_Bader_charge_e": 1.36, "cell's_moment_μB": 0, "highest_filled_level": {"over_the_film's_valence_edge_eV": 0.6, "share_on_the_guest": 0.24}, "film's_strain_energy_eV": 5.92}, "hops": [{"top_eV": 3.99, "next_site_eV": 2.03, "neighbours_there_Å": "O 2.33, O 2.35, O 2.35, O 2.61", "guest_moves_Å": 4.6, "film's_largest_move_Å": 1.3, "lesser_sites_passed": 5}, {"top_eV": 2.47, "neighbours_at_the_top_Å": "O 2.27, O 2.39, O 2.42, O 2.65", "next_site_eV": 1.81, "neighbours_there_Å": "O 2.20, O 2.42, O 2.46, O 2.60", "guest_moves_Å": 0.6, "film's_largest_move_Å": 1.3}, {"top_eV": 4.76, "neighbours_at_the_top_Å": "O 2.15, O 2.31, O 2.40, O 2.48, O 2.49, Al 2.70", "next_site_eV": 2.6, "neighbours_there_Å": "O 2.41, O 2.45, O 2.49, O 2.51, O 2.61, O 2.61, O 2.72, Al 2.74, Al 2.87", "guest_moves_Å": 4.2, "film's_largest_move_Å": 1.6, "lesser_sites_passed": 3}, {"top_eV": 2.97, "neighbours_at_the_top_Å": "O 2.31, O 2.41, O 2.59, O 2.60, O 2.71, Al 2.80", "next_site_eV": 2.11, "neighbours_there_Å": "O 2.25, O 2.26, O 2.49, O 2.70", "guest_moves_Å": 2.9, "film's_largest_move_Å": 1.3, "lesser_sites_passed": 2}, {"top_eV": 2.66, "top_is": "a site with next to no barrier beside it", "neighbours_at_the_top_Å": "O 2.33, O 2.34, O 2.46, O 2.61, O 2.67, O 2.69, Al 2.85", "next_site_eV": 2.12, "neighbours_there_Å": "O 2.30, O 2.35, O 2.46", "guest_moves_Å": 0.1, "film's_largest_move_Å": 0.8, "lesser_sites_passed": 2}, {"top_eV": 4.64, "neighbours_at_the_top_Å": "O 2.15, O 2.27, O 2.31, O 2.42", "next_site_eV": 0.56, "neighbours_there_Å": "O 2.25, O 2.46, O 2.49, O 2.51, O 2.58", "guest_moves_Å": 5.2, "film's_largest_move_Å": 1.0, "lesser_sites_passed": 1}], "film's_bonds_changed_at_the_end": {"broken": {"Al–O": 8}, "made": {"Al–O": 8}}, "lasting_change_in_the_film_eV": -0.33}}, "cell 2": {"search": "9 paths that a learned potential proposed, 833 pulls and 20 bands met 282 sites and 83 converged saddles, in 32,760 force calls, of which the last 5,617 gained little or nothing. It had gone on from a lower site that was found after it first ended.", "r²SCAN": {"lowest_site": {"film's_bonds_changed": {"broken": {"Al–O": 24}, "made": {"Al–O": 20}}, "neighbours_Å": "O 2.27, O 2.27, O 2.29", "guest's_Bader_charge_e": 1.4, "cell's_moment_μB": 0, "film's_strain_energy_eV": 3.19}, "highest_top": {"distance_from_the_lowest_site_Å": 4.8, "film's_bonds_changed_since_then": {"broken": {"Al–O": 23}, "made": {"Al–O": 24}}, "guest's_Bader_charge_e": 1.3, "cell's_moment_μB": 0, "highest_filled_level": {"over_the_film's_valence_edge_eV": -0.98, "share_on_the_guest": 0.19}, "lowest_empty_level": {"over_the_film's_valence_edge_eV": 2.92, "share_on_the_guest": 0.48}, "film's_strain_energy_eV": 4.3}, "hops": [{"top_eV": 4.07, "neighbours_at_the_top_Å": "O 2.33, O 2.36, O 2.41, O 2.50, O 2.70", "next_site_eV": 1.55, "neighbours_there_Å": "O 2.21, O 2.44, O 2.51, O 2.52, O 2.63", "guest_moves_Å": 0.7, "film's_largest_move_Å": 2.2, "lesser_sites_passed": 1}, {"top_eV": 3.57, "neighbours_at_the_top_Å": "O 2.16, O 2.27, O 2.39, O 2.41, Al 2.87", "next_site_eV": 2.46, "guest_moves_Å": 5.1, "film's_largest_move_Å": 1.7, "lesser_sites_passed": 2}, {"top_eV": 3.39, "neighbours_at_the_top_Å": "O 2.29, O 2.38, O 2.39, O 2.48, O 2.60", "next_site_eV": 1.52, "neighbours_there_Å": "O 2.28, O 2.36, O 2.42, O 2.43, O 2.63", "guest_moves_Å": 4.3, "film's_largest_move_Å": 1.9, "lesser_sites_passed": 9}, {"top_eV": 4.88, "next_site_eV": 2.93, "neighbours_there_Å": "O 2.23, O 2.31, O 2.31, O 2.58, Al 2.84", "guest_moves_Å": 5.8, "film's_largest_move_Å": 1.2, "lesser_sites_passed": 2}, {"top_eV": 4.25, "neighbours_at_the_top_Å": "O 2.16, O 2.19, O 2.33, O 2.42", "next_site_eV": 1.05, "neighbours_there_Å": "O 2.32, O 2.32, O 2.44, O 2.47, O 2.60, O 2.72", "guest_moves_Å": 5.4, "film's_largest_move_Å": 1.2, "lesser_sites_passed": 4}, {"top_eV": 2.65, "top_is": "the highest point of a pull or a band, as no saddle converged", "neighbours_at_the_top_Å": "O 2.26, O 2.42, O 2.47, O 2.54", "next_site_eV": 2.24, "neighbours_there_Å": "O 2.42, O 2.43, O 2.43, O 2.71, O 2.71", "guest_moves_Å": 2.2, "film's_largest_move_Å": 0.8}], "film's_bonds_changed_at_the_end": {"broken": {"Al–O": 20}, "made": {"Al–O": 22}}, "lasting_change_in_the_film_eV": -1.83}}, "cell 3": {"search": "3 paths that a learned potential proposed, 330 pulls and 16 bands met 125 sites and 30 converged saddles, in 13,896 force calls, of which the last 4,987 gained little or nothing.", "r²SCAN": {"lowest_site": {"film's_bonds_changed": {"broken": {"Al–O": 3}, "made": {"Al–O": 4}}, "neighbours_Å": "O 2.16, O 2.41, O 2.50, O 2.50, O 2.65, Al 2.86", "guest's_Bader_charge_e": 1.33, "cell's_moment_μB": 0, "film's_strain_energy_eV": 2.71}, "highest_top": {"distance_from_the_lowest_site_Å": 2.2, "film's_bonds_changed_since_then": {"broken": {"Al–O": 5}, "made": {"Al–O": 5}}, "guest's_Bader_charge_e": 1.27, "cell's_moment_μB": 0, "lowest_empty_level": {"over_the_film's_valence_edge_eV": 3.55, "share_on_the_guest": 0.36}, "film's_strain_energy_eV": 3.75}, "hops": [{"neighbours_there_Å": "O 2.29, O 2.37, O 2.46, O 2.47", "guest_moves_Å": 3.7, "film's_largest_move_Å": 2.0, "lesser_sites_passed": 4}, {"neighbours_at_the_top_Å": "O 2.16, O 2.37, O 2.53, O 2.65", "neighbours_there_Å": "O 2.28, O 2.30, O 2.46, O 2.47, O 2.54, O 2.69", "guest_moves_Å": 3.6, "film's_largest_move_Å": 1.0, "lesser_sites_passed": 1}, {"neighbours_there_Å": "O 2.15, O 2.36, O 2.52, O 2.58, O 2.59, Al 2.93", "guest_moves_Å": 0.7, "film's_largest_move_Å": 1.4}, {"neighbours_at_the_top_Å": "O 2.16, O 2.19, O 2.50, O 2.56, O 2.71, Al 2.79", "neighbours_there_Å": "O 2.19, O 2.19, O 2.44, O 2.65, Al 2.89", "guest_moves_Å": 0.3, "film's_largest_move_Å": 1.8, "lesser_sites_passed": 1}, {"neighbours_at_the_top_Å": "O 2.24, O 2.25, O 2.33, O 2.59, Al 2.93", "neighbours_there_Å": "O 2.16, O 2.35, O 2.40, O 2.49, O 2.69, Al 3.11", "guest_moves_Å": 2.9, "film's_largest_move_Å": 2.0, "lesser_sites_passed": 3}, {"neighbours_at_the_top_Å": "O 2.33, O 2.38, O 2.41, O 2.47, O 2.56, Al 2.94", "neighbours_there_Å": "O 2.29, O 2.34, O 2.34, Al 2.97", "guest_moves_Å": 1.9, "film's_largest_move_Å": 2.1}], "film's_bonds_changed_at_the_end": {"broken": {"Al–O": 5}, "made": {"Al–O": 4}}, "lasting_change_in_the_film_eV": -0.32}}}, "doubts": ["Some of these results are doubtful; see the notes after them."], "notes_on_the_results": {"doubts": ["In cell 1 the guest leaves the film damaged, so a lower way probably exists, which may be a collective one."]}, "run_times": ["further relaxations at one charge, in r²SCAN at the searches' cutoff, in our DFT code, 4 runs (111 atoms): 588 to 2,003 s each on 8 vCPUs (AMD EPYC, AMD EPYC 9755, Intel Xeon).", "a stretch of the search for hops, in r²SCAN at the searches' cutoff, in our DFT code, 12 runs (111 atoms): 800 to 8,314 s each on 16 vCPUs (AMD EPYC, AMD EPYC 9755, Intel Xeon, Intel Xeon 6975P-C).", "searches for saddles and their ends with a learned potential, and not DFT, 14 runs (111 atoms): 301 to 844 s each on one shared H100.", "saddles from proposed paths, in r²SCAN at the searches' cutoff, in our DFT code, 4 runs (111 atoms): 1,508 to 4,221 s each on 8 vCPUs (AMD EPYC, Intel Xeon).", "bands that could complete a lower chain, in r²SCAN at the searches' cutoff, in our DFT code, 7 runs (111 atoms): 22 to 54 s each on one H100.", "relaxations of the film with the guest taken out, in r²SCAN at the searches' cutoff, in our DFT code, 8 runs (110 atoms): 72 to 948 s each on 4 vCPUs (AMD EPYC, AMD EPYC 9755, Intel Xeon).", "single points in r²SCAN, with the search for lower states, in our DFT code, 20 runs (110 to 111 atoms): 31 to 492 s each on 8 vCPUs (AMD EPYC, AMD EPYC 9755, Intel Xeon).", "a stretch of the search for hops, in r²SCAN at the searches' cutoff, in our DFT code, 10 runs (111 atoms): 283 to 1,050 s each on one H100.", "saddles from proposed paths, in r²SCAN at the searches' cutoff, in our DFT code, 3 runs (111 atoms): 57 to 112 s each on one H100.", "single points in r²SCAN, then r²SCAN+rVV10, then PBEsol, with the search for lower states, in our DFT code, 9 runs (111 atoms): 55 to 88 s each on 8 vCPUs (AMD EPYC, AMD EPYC 9755, Intel Xeon).", "single points in HSE06, then DD-PBE0, with the search for lower states, in our DFT code, 9 runs (111 atoms): 13 to 18 s each on one H100."]}